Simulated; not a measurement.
{"formula": "MgS2", "space_group": "Pa-3", "property": "spin–orbit splittings at the band edges", "method": {"name": "r²SCAN with spin–orbit coupling", "program": "dft", "known_error": "In our tests on 11 semiconductors with no atom heavier than tellurium, r²SCAN's split-off energies were typically 5% under the measured ones (in Carrier and Wei, arXiv:cond-mat/0403409), while its gaps are usually too narrow, and its spin splittings have had only one test against measurement (Sakano et al., arXiv:1205.3005)."}, "notes": ["The bands, and so the gap, were made self-consistent with spin–orbit coupling, with no atom moved.", "The crystal has an inversion, which with time reversal keeps every level twofold, so no band's spins are split.", "Coordinates of k are in the reciprocal axes of the conventional cell.", "The remaining notes are on the crystal's structure and ground state.", "The gap in r²SCAN is typically 20 to 30% too narrow, by our tests."], "structure": {"cell": {"a": 6.108}, "sites": [["Mg", "4a", 0, 0, 0], ["S", "8c", 0.4011, 0.4011, 0.4011]], "relaxed_in": "r²SCAN", "starting_structure": "a calculated one from the Alexandria database"}, "values": {"r²SCAN_gap_without_the_coupling_eV": 2.81, "r²SCAN_gap_with_the_coupling_eV": 2.81, "valence_top_at": "near k = (0.08, 0, 0)", "conduction_bottom_at": "near k = (0.25, 0.25, 0.25)", "valence_spin_splitting_meV": 0, "valence_spin_splitting_coefficient_α_eV_Å": 0, "conduction_spin_splitting_meV": 0, "conduction_spin_splitting_coefficient_α_eV_Å": 0}, "ground_state": {"method": "r²SCAN", "program": "dft", "energy_above_hull_meV_per_atom": 5, "magnetic_order": "none"}, "notes_on_the_results": {"notes": ["Without the coupling, neither edge is a threefold level that lies clear of the other bands, so no split-off energy is given."]}, "run_times": {"this_property": ["r²SCAN+SOC single point with band energies (12 atoms, 54 k-points, with a search for the band edges over many further k-points): 7 s on 16 vCPUs (AMD EPYC)."]}}